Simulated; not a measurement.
{"material": "amorphous Hf₀.₇Sr₀.₃O₁.₇ on SiGe", "family": "amorphous insulators on silicon, germanium and other cubic channels", "design": {"channel": "SiGe", "host": "Hf", "guest": "Sr", "share": 0.3, "nitrogen": 0}, "what": "one periodic stack of amorphous Hf₀.₇Sr₀.₃O₁.₇ and SiGe(001), with two interfaces", "formula": "Hf30Sr13Ge44O89Si44", "method": "A stack is periodic, with two abrupt interfaces on SiGe(001), and has no native oxide, interlayer, hydrogen or fixed charge. The insulator has just enough extra anions to take the electrons of the faces' cut bonds. The channel is an unstrained, ordered cell of eight atoms, and not a random alloy. The insulator was melted and quenched between the faces by the learned potential PET-MAD, with every mass set to 25 u, under restraints that keep the channel whole, its back bonds free of anions, the anions apart and the film unpolarised. Then r²SCAN relaxed it for up to about eight steps at one k-point, with the channel's inner planes held, and lined up the two sides by the potentials at their atoms. The insulator's edges are medians over 6 cells of the glass alone, which PET-MAD quenched and r²SCAN relaxed. They are from PBE0 with 1/ε∞ of exact exchange, in one snapshot of PET-MAD's zero-point and 300 K vibrations. The channel's edges are HSE06's at r²SCAN's lattice, with the valence edge raised as spin–orbit coupling raises r²SCAN's. The code is our DFT code, but for the channel's lattice and spin–orbit shift and the glass's ε∞, which are VASP's.", "check_against_measurements": {"summary": "This method failed its check, against internal photoemission from one group on 12 channels and photoemission from seven groups on silicon. Between channels, a change in the insulator's conduction edge over the channel's valence edge was 0.68 eV off (root mean square), where 0.5 was allowed and predicting no change gives 0.70. A change of insulator was 0.69 eV off for electrons, against 0.64, and 0.87 for holes, against 0.92. Without silica, both were about twice as far off as predicting no change. Against internal photoemission, the conduction edges of insulators other than silica lay 0.5 eV too low on silicon, on average, and 0.5 eV too high on germanium. Barriers for holes were 0.7 eV too high on average, and Al₂O₃'s and HfO₂'s on silicon 0.9 to 2.3 eV too high. Nine of the alloy channels weren't compared, SiGe among them. The channel's gap, which the barrier for electrons subtracts, is unchecked, as are the density, the permittivity and the bonds.", "properties": {}}, "caveats": ["The potential feels no long-range field, and it sets where the ions near the interface end up, and so the interface's dipole. Melting eight pairs again in r²SCAN moved their mean barriers by up to 0.7 eV, and the standard errors leave that out.", "A stack has a gap if r²SCAN gives it over 0.3 eV at its one k-point. The others are averaged in, and the mean is unsound if they are the majority.", "By our own rule, a cell is partly crystallised if its cations' strongest Bragg peak is over half a perfect crystal's. Glassy ones have 0.15 to 0.4 of it, and some lie between.", "The hybrid's gaps of these glasses can miss those of real films by about 2 eV either way. Silica's is 9.9 eV against a measured 8.9 (Afanas'ev and Stesmans, 2000)."], "this_stack": {"electron_barrier_ev": 2.182, "hole_barrier_ev": 3.009, "r2scan_gap_at_one_k_point_ev": 1.129}, "mean_of_all_stacks": {"electron_barrier_ev": 2.19, "hole_barrier_ev": 2.999, "percent_with_a_gap": 90.0}, "partly_crystallised": false, "strongest_bragg_peak_of_the_cations": 0.274, "mean_atom_of_the_channel_faces": {"bonds_to_insulator_anions": 2.062, "bonds_to_insulator_cations": 0.062, "bonds_along_the_face": 0.0, "share_with_under_four_bonds": 0.0}, "largest_force_left_ev_angstrom": 0.103, "quench_ps": 13.8, "structure_from_learned_potential": {"lattice_angstrom": [[11.106, 0.0, 0.0], [0.0, 11.106, 0.0], [0.0, 0.0, 32.021]], "sites_fractional": [["Si", 0.9779, 0.9834, 0.4372], ["Ge", 0.2778, 0.2765, 0.4387], ["Si", 0.9784, 0.4853, 0.4416], ["Ge", 0.2546, 0.7646, 0.4328], ["Si", 0.4647, 0.9723, 0.4325], ["Ge", 0.7712, 0.2682, 0.4269], ["Si", 0.4999, 0.4856, 0.4282], ["Ge", 0.7562, 0.7799, 0.4398], ["Si", 0.122, 0.3812, 0.3958], ["Ge", 0.3739, 0.125, 0.3917], ["Si", 0.1136, 0.8786, 0.3916], ["Ge", 0.3815, 0.6278, 0.3903], ["Si", 0.6235, 0.3728, 0.3855], ["Ge", 0.8863, 0.12, 0.3892], ["Si", 0.6153, 0.8774, 0.3914], ["Ge", 0.8763, 0.6283, 0.3966], ["Si", 0.009, 0.2525, 0.3485], ["Ge", 0.2417, 0.002, 0.3481], ["Si", 0.9999, 0.7475, 0.3489], ["Ge", 0.2454, 0.5025, 0.3488], ["Si", 0.5003, 0.2445, 0.3464], ["Ge", 0.745, 0.0018, 0.3478], ["Si", 0.5043, 0.7499, 0.3468], ["Ge", 0.7508, 0.5069, 0.3478], ["Si", 0.1223, 0.125, 0.3035], ["Ge", 0.3778, 0.375, 0.3035], ["Si", 0.1223, 0.625, 0.3035], ["Ge", 0.3778, 0.875, 0.3035], ["Si", 0.6223, 0.125, 0.3035], ["Ge", 0.8778, 0.375, 0.3035], ["Si", 0.6223, 0.625, 0.3035], ["Ge", 0.8778, 0.875, 0.3035], ["Si", 0.0027, 0.0, 0.2601], ["Ge", 0.2472, 0.25, 0.2601], ["Si", 0.0027, 0.5, 0.2601], ["Ge", 0.2472, 0.75, 0.2601], ["Si", 0.5027, 0.0, 0.2601], ["Ge", 0.7472, 0.25, 0.2601], ["Si", 0.5027, 0.5, 0.2601], ["Ge", 0.7472, 0.75, 0.2601], ["Si", 0.1223, 0.375, 0.2168], ["Ge", 0.3778, 0.125, 0.2168], ["Si", 0.1223, 0.875, 0.2168], ["Ge", 0.3778, 0.625, 0.2168], ["Si", 0.6223, 0.375, 0.2168], ["Ge", 0.8778, 0.125, 0.2168], ["Si", 0.6223, 0.875, 0.2168], ["Ge", 0.8778, 0.625, 0.2168], ["Si", 0.0027, 0.25, 0.1734], ["Ge", 0.2472, 0.0, 0.1734], ["Si", 0.0027, 0.75, 0.1734], ["Ge", 0.2472, 0.5, 0.1734], ["Si", 0.5027, 0.25, 0.1734], ["Ge", 0.7472, 0.0, 0.1734], ["Si", 0.5027, 0.75, 0.1734], ["Ge", 0.7472, 0.5, 0.1734], ["Si", 0.1223, 0.125, 0.1301], ["Ge", 0.3778, 0.375, 0.1301], ["Si", 0.1223, 0.625, 0.1301], ["Ge", 0.3778, 0.875, 0.1301], ["Si", 0.6223, 0.125, 0.1301], ["Ge", 0.8778, 0.375, 0.1301], ["Si", 0.6223, 0.625, 0.1301], ["Ge", 0.8778, 0.875, 0.1301], ["Si", 0.0024, 0.9971, 0.0852], ["Ge", 0.2482, 0.2507, 0.0851], ["Si", 0.0026, 0.5, 0.0855], ["Ge", 0.253, 0.7451, 0.0864], ["Si", 0.5034, 0.9986, 0.0854], ["Ge", 0.7528, 0.2465, 0.0868], ["Si", 0.5072, 0.4951, 0.0888], ["Ge", 0.7525, 0.7509, 0.0859], ["Si", 0.1301, 0.3837, 0.0412], ["Ge", 0.3819, 0.1257, 0.0416], ["Si", 0.1214, 0.8637, 0.0438], ["Ge", 0.3862, 0.6138, 0.0454], ["Si", 0.6258, 0.3725, 0.046], ["Ge", 0.8824, 0.1281, 0.0408], ["Si", 0.6291, 0.8778, 0.0418], ["Ge", 0.8948, 0.6393, 0.0411], ["Si", 0.0323, 0.2346, 0.0001], ["Ge", 0.2347, 0.0056, 0.0001], ["Si", 0.0568, 0.7201, 0.989], ["Ge", 0.267, 0.5036, 0.9914], ["Si", 0.5161, 0.2442, 0.9999], ["Ge", 0.7255, 0.0341, 0.9946], ["Si", 0.5273, 0.7263, 0.0045], ["Ge", 0.7391, 0.5202, 0.0046], ["O", 0.4553, 0.7962, 0.9686], ["O", 0.9757, 0.277, 0.9554], ["O", 0.4754, 0.2377, 0.5292], ["O", 0.5915, 0.7798, 0.7554], ["O", 0.6507, 0.7198, 0.5724], ["O", 0.7291, 0.2131, 0.4765], ["O", 0.8852, 0.073, 0.8576], ["Hf", 0.7554, 0.8658, 0.5471], ["Hf", 0.4254, 0.6737, 0.7426], ["O", 0.9315, 0.7158, 0.6327], ["Hf", 0.3215, 0.7344, 0.9316], ["O", 0.3904, 0.7187, 0.8044], ["Hf", 0.5809, 0.6162, 0.5225], ["O", 0.9915, 0.9099, 0.7891], ["O", 0.0386, 0.0579, 0.4749], ["O", 0.8763, 0.379, 0.4494], ["Hf", 0.6398, 0.9362, 0.7248], ["O", 0.4256, 0.6923, 0.5236], ["O", 0.7696, 0.0208, 0.9417], ["Sr", 0.5421, 0.2668, 0.7731], ["Hf", 0.1211, 0.1167, 0.6634], ["Hf", 0.2444, 0.3722, 0.7481], ["Hf", 0.0561, 0.7025, 0.5261], ["Hf", 0.5711, 0.3583, 0.5821], ["O", 0.746, 0.8916, 0.6135], ["O", 0.6756, 0.6024, 0.6385], ["O", 0.6915, 0.2276, 0.5632], ["Sr", 0.9968, 0.0285, 0.9242], ["O", 0.362, 0.8798, 0.4515], ["O", 0.7351, 0.7835, 0.6897], ["O", 0.3913, 0.3997, 0.4462], ["O", 0.2178, 0.2173, 0.6185], ["O", 0.5687, 0.5509, 0.7364], ["O", 0.1884, 0.701, 0.4777], ["Hf", 0.7233, 0.6486, 0.7322], ["Sr", 0.3841, 0.8995, 0.5352], ["Hf", 0.0194, 0.7374, 0.7508], ["Sr", 0.9193, 0.3414, 0.7191], ["Hf", 0.8076, 0.2401, 0.8272], ["O", 0.0823, 0.3757, 0.7709], ["O", 0.8637, 0.6723, 0.7711], ["O", 0.6666, 0.3352, 0.6382], ["O", 0.1401, 0.6292, 0.5711], ["O", 0.2165, 0.7353, 0.6474], ["O", 0.7631, 0.9472, 0.7747], ["Hf", 0.921, 0.0186, 0.7441], ["Hf", 0.8899, 0.8832, 0.654], ["O", 0.3162, 0.5329, 0.7417], ["Hf", 0.3471, 0.8497, 0.665], ["O", 0.7929, 0.021, 0.6941], ["O", 0.395, 0.5908, 0.9162], ["O", 0.1194, 0.1203, 0.9868], ["O", 0.2036, 0.6837, 0.982], ["Hf", 0.6586, 0.0899, 0.8918], ["Sr", 0.2804, 0.5047, 0.5049], ["Hf", 0.5981, 0.4588, 0.6762], ["O", 0.7682, 0.4935, 0.7045], ["O", 0.4828, 0.4796, 0.5466], ["O", 0.3639, 0.8375, 0.8818], ["O", 0.0095, 0.2639, 0.6547], ["O", 0.1691, 0.7081, 0.8866], ["O", 0.8748, 0.9949, 0.5433], ["O", 0.0152, 0.532, 0.4878], ["O", 0.683, 0.9292, 0.8638], ["Sr", 0.1051, 0.1848, 0.8202], ["O", 0.3209, 0.2575, 0.7857], ["Hf", 0.2478, 0.7799, 0.8314], ["O", 0.98, 0.8658, 0.7086], ["O", 0.2302, 0.3864, 0.5654], ["O", 0.9199, 0.8063, 0.8717], ["Sr", 0.3486, 0.6132, 0.5963], ["O", 0.465, 0.4625, 0.6304], ["Hf", 0.3061, 0.2264, 0.5542], ["O", 0.6191, 0.6226, 0.9849], ["Sr", 0.9532, 0.5033, 0.8141], ["Sr", 0.8588, 0.335, 0.527], ["Hf", 0.0862, 0.6165, 0.6451], ["O", 0.8815, 0.7116, 0.5489], ["O", 0.0167, 0.8209, 0.9538], ["O", 0.0461, 0.6143, 0.7059], ["O", 0.0961, 0.8695, 0.5366], ["O", 0.7425, 0.2699, 0.8948], ["O", 0.5825, 0.5472, 0.4634], ["Hf", 0.3143, 0.0163, 0.8902], ["Sr", 0.5188, 0.9063, 0.8176], ["O", 0.9535, 0.3163, 0.8579], ["Sr", 0.5548, 0.4619, 0.9234], ["O", 0.5457, 0.9339, 0.6695], ["O", 0.0004, 0.6013, 0.9642], ["O", 0.4368, 0.8187, 0.6079], ["O", 0.526, 0.0466, 0.7528], ["Hf", 0.0002, 0.6866, 0.9065], ["O", 0.612, 0.9805, 0.5481], ["O", 0.7184, 0.4866, 0.5568], ["O", 0.9172, 0.5371, 0.8874], ["O", 0.2357, 0.0654, 0.5479], ["O", 0.1953, 0.462, 0.6437], ["O", 0.6469, 0.1565, 0.8318], ["O", 0.6959, 0.7667, 0.4917], ["O", 0.4541, 0.3258, 0.9659], ["O", 0.4797, 0.0833, 0.8924], ["Hf", 0.0804, 0.3442, 0.604], ["O", 0.52, 0.0357, 0.4728], ["O", 0.2458, 0.2695, 0.4919], ["O", 0.8946, 0.1725, 0.776], ["O", 0.8771, 0.886, 0.4534], ["O", 0.1717, 0.1124, 0.8855], ["O", 0.2712, 0.0107, 0.6693], ["O", 0.2409, 0.2613, 0.6988], ["Hf", 0.5992, 0.7755, 0.6356], ["O", 0.3314, 0.828, 0.7277], ["Sr", 0.3032, 0.0489, 0.7456], ["Hf", 0.8813, 0.3738, 0.9142], ["Hf", 0.8428, 0.9195, 0.8329], ["O", 0.956, 0.486, 0.6055], ["O", 0.4736, 0.6993, 0.6775], ["Hf", 0.0498, 0.0433, 0.5375], ["Sr", 0.6573, 0.1053, 0.6287], ["O", 0.024, 0.2241, 0.5597], ["O", 0.122, 0.6906, 0.7983], ["O", 0.2744, 0.9606, 0.8242], ["O", 0.4419, 0.2385, 0.6064], ["O", 0.7652, 0.3821, 0.7958], ["O", 0.2622, 0.9511, 0.9479], ["O", 0.7625, 0.4526, 0.9548], ["Hf", 0.3448, 0.3315, 0.6514], ["Hf", 0.6125, 0.1348, 0.5157], ["O", 0.6114, 0.1458, 0.9801], ["Hf", 0.8109, 0.5988, 0.5953], ["O", 0.0759, 0.0965, 0.7245], ["O", 0.4737, 0.3344, 0.6989], ["O", 0.0093, 0.0017, 0.6333]]}, "structure_after_r2scan": {"lattice_angstrom": [[11.106, 0.0, 0.0], [0.0, 11.106, 0.0], [0.0, 0.0, 32.021]], "sites_fractional": [["Si", 0.977, 0.9808, 0.4354], ["Ge", 0.2762, 0.275, 0.4369], ["Si", 0.9769, 0.4821, 0.4397], ["Ge", 0.2536, 0.7619, 0.4314], ["Si", 0.4641, 0.9687, 0.4309], ["Ge", 0.7694, 0.2666, 0.4257], ["Si", 0.4979, 0.4823, 0.427], ["Ge", 0.7557, 0.7782, 0.4381], ["Si", 0.1216, 0.3791, 0.395], ["Ge", 0.3739, 0.1241, 0.3913], ["Si", 0.1137, 0.8757, 0.391], ["Ge", 0.381, 0.6267, 0.3899], ["Si", 0.6228, 0.3705, 0.3849], ["Ge", 0.8851, 0.1202, 0.3886], ["Si", 0.6151, 0.8743, 0.3906], ["Ge", 0.8747, 0.6274, 0.3963], ["Si", 0.0079, 0.2519, 0.3476], ["Ge", 0.2416, 0.0005, 0.3475], ["Si", 0.9985, 0.7467, 0.3481], ["Ge", 0.2454, 0.501, 0.3482], ["Si", 0.4994, 0.2436, 0.3456], ["Ge", 0.7443, 0.0003, 0.3472], ["Si", 0.503, 0.7487, 0.346], ["Ge", 0.7503, 0.5054, 0.3473], ["Si", 0.1223, 0.125, 0.3035], ["Ge", 0.3778, 0.375, 0.3035], ["Si", 0.1223, 0.625, 0.3035], ["Ge", 0.3778, 0.875, 0.3035], ["Si", 0.6223, 0.125, 0.3035], ["Ge", 0.8778, 0.375, 0.3035], ["Si", 0.6223, 0.625, 0.3035], ["Ge", 0.8778, 0.875, 0.3035], ["Si", 0.0027, 0.0, 0.2601], ["Ge", 0.2472, 0.25, 0.2601], ["Si", 0.0027, 0.5, 0.2601], ["Ge", 0.2472, 0.75, 0.2601], ["Si", 0.5027, 0.0, 0.2601], ["Ge", 0.7472, 0.25, 0.2601], ["Si", 0.5027, 0.5, 0.2601], ["Ge", 0.7472, 0.75, 0.2601], ["Si", 0.1223, 0.375, 0.2168], ["Ge", 0.3778, 0.125, 0.2168], ["Si", 0.1223, 0.875, 0.2168], ["Ge", 0.3778, 0.625, 0.2168], ["Si", 0.6223, 0.375, 0.2168], ["Ge", 0.8778, 0.125, 0.2168], ["Si", 0.6223, 0.875, 0.2168], ["Ge", 0.8778, 0.625, 0.2168], ["Si", 0.0027, 0.25, 0.1734], ["Ge", 0.2472, 0.0, 0.1734], ["Si", 0.0027, 0.75, 0.1734], ["Ge", 0.2472, 0.5, 0.1734], ["Si", 0.5027, 0.25, 0.1734], ["Ge", 0.7472, 0.0, 0.1734], ["Si", 0.5027, 0.75, 0.1734], ["Ge", 0.7472, 0.5, 0.1734], ["Si", 0.1223, 0.125, 0.1301], ["Ge", 0.3778, 0.375, 0.1301], ["Si", 0.1223, 0.625, 0.1301], ["Ge", 0.3778, 0.875, 0.1301], ["Si", 0.6223, 0.125, 0.1301], ["Ge", 0.8778, 0.375, 0.1301], ["Si", 0.6223, 0.625, 0.1301], ["Ge", 0.8778, 0.875, 0.1301], ["Si", 0.0003, 0.0003, 0.086], ["Ge", 0.248, 0.2506, 0.0842], ["Si", 0.0033, 0.4994, 0.0845], ["Ge", 0.2455, 0.7528, 0.0876], ["Si", 0.5018, 0.9984, 0.0854], ["Ge", 0.7507, 0.248, 0.087], ["Si", 0.5065, 0.495, 0.0896], ["Ge", 0.7504, 0.7515, 0.0858], ["Si", 0.1296, 0.3809, 0.0372], ["Ge", 0.3779, 0.1212, 0.0406], ["Si", 0.1076, 0.8638, 0.0436], ["Ge", 0.3925, 0.6303, 0.0501], ["Si", 0.6192, 0.3687, 0.0461], ["Ge", 0.882, 0.1309, 0.0407], ["Si", 0.6292, 0.8801, 0.0408], ["Ge", 0.8843, 0.6316, 0.0413], ["Si", 0.0301, 0.2298, 0.9974], ["Ge", 0.2254, 0.9997, 0.0016], ["Si", 0.0301, 0.7107, 0.992], ["Ge", 0.2644, 0.5325, 0.9994], ["Si", 0.5127, 0.2396, 0.0004], ["Ge", 0.7265, 0.0343, 0.9949], ["Si", 0.529, 0.7274, 0.0041], ["Ge", 0.7342, 0.5092, 0.0048], ["O", 0.4539, 0.7748, 0.9644], ["O", 0.9693, 0.2698, 0.9532], ["O", 0.4749, 0.23, 0.5272], ["O", 0.5893, 0.7678, 0.7536], ["O", 0.6493, 0.712, 0.5714], ["O", 0.7281, 0.2084, 0.4751], ["O", 0.8755, 0.0618, 0.8584], ["Hf", 0.7537, 0.859, 0.5458], ["Hf", 0.425, 0.6612, 0.7406], ["O", 0.9298, 0.7067, 0.6323], ["Hf", 0.2956, 0.7389, 0.9382], ["O", 0.3922, 0.6982, 0.8048], ["Hf", 0.5801, 0.6086, 0.5211], ["O", 0.9926, 0.9006, 0.7883], ["O", 0.0373, 0.0528, 0.474], ["O", 0.8741, 0.3775, 0.4484], ["Hf", 0.6396, 0.9253, 0.7231], ["O", 0.425, 0.684, 0.5217], ["O", 0.7658, 0.0147, 0.9416], ["Sr", 0.538, 0.2506, 0.7711], ["Hf", 0.1203, 0.1082, 0.6614], ["Hf", 0.2403, 0.3602, 0.7467], ["Hf", 0.054, 0.6975, 0.5246], ["Hf", 0.5715, 0.3506, 0.5802], ["O", 0.7452, 0.8832, 0.6124], ["O", 0.6742, 0.5942, 0.6378], ["O", 0.6918, 0.2212, 0.5611], ["Sr", 0.9905, 0.0153, 0.9237], ["O", 0.3601, 0.8773, 0.4497], ["O", 0.7337, 0.7761, 0.6881], ["O", 0.3885, 0.398, 0.4452], ["O", 0.218, 0.2087, 0.6169], ["O", 0.5689, 0.5402, 0.7333], ["O", 0.1882, 0.7007, 0.4769], ["Hf", 0.7237, 0.6381, 0.7291], ["Sr", 0.3799, 0.8906, 0.5332], ["Hf", 0.0213, 0.7274, 0.7499], ["Sr", 0.9158, 0.3255, 0.7179], ["Hf", 0.8044, 0.2296, 0.8263], ["O", 0.0788, 0.3661, 0.7697], ["O", 0.8644, 0.661, 0.7682], ["O", 0.6693, 0.3245, 0.6362], ["O", 0.1392, 0.6211, 0.5685], ["O", 0.2144, 0.7272, 0.6451], ["O", 0.7624, 0.9342, 0.7735], ["Hf", 0.9205, 0.0074, 0.7431], ["Hf", 0.8885, 0.8743, 0.6528], ["O", 0.3184, 0.518, 0.741], ["Hf", 0.3447, 0.8394, 0.6636], ["O", 0.7915, 0.0133, 0.6934], ["O", 0.3321, 0.5567, 0.9481], ["O", 0.1164, 0.1145, 0.9839], ["O", 0.1838, 0.6833, 0.9899], ["Hf", 0.6596, 0.0749, 0.8895], ["Sr", 0.2746, 0.5001, 0.5033], ["Hf", 0.5997, 0.4456, 0.6745], ["O", 0.771, 0.483, 0.7026], ["O", 0.4825, 0.4725, 0.5455], ["O", 0.3596, 0.8101, 0.8852], ["O", 0.0098, 0.2558, 0.6531], ["O", 0.1678, 0.6874, 0.8892], ["O", 0.8724, 0.988, 0.5417], ["O", 0.016, 0.5293, 0.4857], ["O", 0.6824, 0.913, 0.8622], ["Sr", 0.1028, 0.1807, 0.8211], ["O", 0.3138, 0.2438, 0.7847], ["Hf", 0.2504, 0.7581, 0.8323], ["O", 0.9767, 0.8545, 0.708], ["O", 0.2325, 0.38, 0.5646], ["O", 0.9237, 0.7983, 0.8706], ["Sr", 0.3477, 0.6029, 0.5947], ["O", 0.4657, 0.4527, 0.6293], ["Hf", 0.305, 0.2199, 0.5518], ["O", 0.6157, 0.6177, 0.9863], ["Sr", 0.9473, 0.4935, 0.8126], ["Sr", 0.8582, 0.3289, 0.5256], ["Hf", 0.0854, 0.6078, 0.6437], ["O", 0.8804, 0.7051, 0.5484], ["O", 0.0015, 0.8072, 0.9537], ["O", 0.0512, 0.6074, 0.7049], ["O", 0.0936, 0.8638, 0.5365], ["O", 0.738, 0.258, 0.893], ["O", 0.5825, 0.5407, 0.4623], ["Hf", 0.3147, 0.9953, 0.8888], ["Sr", 0.52, 0.8931, 0.8151], ["O", 0.9492, 0.3082, 0.8572], ["Sr", 0.5342, 0.4712, 0.9303], ["O", 0.5435, 0.9245, 0.6683], ["O", 0.9984, 0.5872, 0.9629], ["O", 0.4346, 0.8096, 0.6066], ["O", 0.5226, 0.0321, 0.7518], ["Hf", 0.994, 0.6729, 0.9065], ["O", 0.6112, 0.9749, 0.5478], ["O", 0.718, 0.4801, 0.5555], ["O", 0.9048, 0.5294, 0.8858], ["O", 0.2342, 0.0593, 0.5458], ["O", 0.1953, 0.4547, 0.6421], ["O", 0.6443, 0.1433, 0.8298], ["O", 0.6965, 0.7615, 0.4903], ["O", 0.4491, 0.3164, 0.965], ["O", 0.4793, 0.0611, 0.8907], ["Hf", 0.0806, 0.3373, 0.6027], ["O", 0.5207, 0.027, 0.472], ["O", 0.2444, 0.2652, 0.4903], ["O", 0.8981, 0.1588, 0.7772], ["O", 0.8747, 0.8853, 0.4519], ["O", 0.1723, 0.0908, 0.8848], ["O", 0.2692, 0.0005, 0.6688], ["O", 0.2398, 0.252, 0.6972], ["Hf", 0.597, 0.767, 0.6338], ["O", 0.3251, 0.8134, 0.727], ["Sr", 0.2981, 0.0346, 0.7444], ["Hf", 0.8704, 0.3656, 0.913], ["Hf", 0.8435, 0.9084, 0.8317], ["O", 0.9556, 0.4786, 0.6041], ["O", 0.4697, 0.6915, 0.6762], ["Hf", 0.0483, 0.0371, 0.5361], ["Sr", 0.653, 0.0951, 0.6257], ["O", 0.024, 0.2182, 0.5583], ["O", 0.1205, 0.6785, 0.799], ["O", 0.2836, 0.9375, 0.8254], ["O", 0.4423, 0.2297, 0.6045], ["O", 0.7629, 0.3679, 0.7929], ["O", 0.255, 0.9283, 0.9493], ["O", 0.7501, 0.4448, 0.9538], ["Hf", 0.3455, 0.3213, 0.6496], ["Hf", 0.6121, 0.1277, 0.514], ["O", 0.6116, 0.1442, 0.9813], ["Hf", 0.8108, 0.5916, 0.5943], ["O", 0.0727, 0.087, 0.7223], ["O", 0.4769, 0.3187, 0.6965], ["O", 0.0082, 0.9921, 0.6321]]}, "definitions": "The barrier for holes is the channel's valence edge less the insulator's, and that for electrons is the insulator's conduction edge less the channel's. By our own rule, the glass's valence edge passes over one filled level for every 20 anions, which in oxides usually puts it 0.2 to 0.7 eV under the highest, and with nitrogen can put it further. Its conduction edge passes over up to as many empty levels that are spread over fewer than ten atoms.", "run_times": ["r²SCAN and HSE06 on the channel's crystal in our DFT code (8 atoms): 40 s on 16 vCPUs (AMD EPYC).", "melt, quench and vibrations of the glass with PET-MAD, 6 runs (100 atoms): 2,120 to 2,501 s each on 4 vCPUs (AMD EPYC).", "r²SCAN relaxation of the glass in our DFT code, 6 runs (100 atoms): 233 to 700 s each on 16 vCPUs (AMD EPYC, Intel Xeon).", "levels of the glass in our DFT code, once with HSE06 and twice with dielectric-dependent PBE0, 6 runs (100 atoms): 541 to 2,048 s each on 16 vCPUs (AMD EPYC, Intel Xeon).", "melt and quench of the insulator on the channel with PET-MAD, 10 runs (220 atoms): 508 to 1,295 s each on 16 vCPUs (AMD EPYC, Intel Xeon).", "r²SCAN relaxation of the stack in our DFT code, 10 runs (220 atoms): 274 to 540 s each on 16 vCPUs (AMD EPYC, Intel Xeon)."]}